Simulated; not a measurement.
{"formula": "CaCTeO5", "space_group": "Pbca", "property": "Bader charges", "method": {"name": "r²SCAN, with Bader's analysis of the density", "program": "our DFT code", "known_error": "In our tests on over 100 crystals, our DFT code's and VASP's mean charges of an element differed by 0.01 e in the median, and by about 0.3 e at most, in perchlorates, where our DFT code's match a calculation with all the electrons."}, "notes": ["Sites are numbered by element in the order of the structure's list, and are given only where an element's atoms differ by 0.05 e or more.", "A Bader charge is not an oxidation state: in a salt it's usually smaller, and in an alloy it also counts how the atoms share the space.", "Our own script averages the atoms' charges, and gives any maximum of the density on a bond between two like atoms of a non-metal or metalloid to those atoms.", "The values leave out spin–orbit coupling.", "The remaining notes are on the crystal's structure and ground state.", "The gap in r²SCAN is typically 20 to 30% too narrow, by our tests."], "values": {"mean_charges_e": {"Ca": 1.67, "C": 2.36, "Te": 2.41, "O": -1.29}, "charges_of_unlike_sites_e": {"O1": -1.25, "O2": -1.28, "O3": -1.27, "O4": -1.32, "O5": -1.33}, "mean_basin_volumes_Å3": {"Ca": 11.8, "C": 3.1, "Te": 17.2, "O": 14.1}}, "structure": {"cell": {"a": 6.94, "b": 11.176, "c": 10.588}, "sites": [["Ca", "8c", 0.0189, 0.1721, 0.01], ["C", "8c", 0.2353, 0.2385, 0.2439], ["Te", "8c", 0.0922, 0.5154, 0.8665], ["O", "8c", 0.0213, 0.6086, 0.0263], ["O", "8c", 0.1426, 0.1391, 0.2252], ["O", "8c", 0.1572, 0.5031, 0.4194], ["O", "8c", 0.2199, 0.7301, 0.8574], ["O", "8c", 0.2272, 0.6961, 0.6492]], "relaxed_in": "r²SCAN", "starting_structure": "a measured one from the Crystallography Open Database"}, "ground_state": {"method": "r²SCAN", "program": "our DFT code", "energy_above_hull_meV_per_atom": 0, "magnetic_order": "none"}, "run_times": {"this_property": ["Our DFT code, r²SCAN single point with Bader charges (64 atoms, 54 k-points): 46 s on 16 vCPUs (AMD EPYC)."]}}